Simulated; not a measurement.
{"step": "ZrBr2* + H* → ZrBr* + HBr*", "face": "ZrSi₂(021)", "about": "Part of a network of reactions for the thermal atomic layer deposition of ZrSi2 on itself. The slab was cut from the crystal at rev-vdW-DF2's lattice (a = 3.698, b = 14.789, c = 3.674 Å), and is 8.9 Å thick, with its lowest 56% of atoms held and Si outermost. In rev-vdW-DF2 it had the lowest surface energy, by only 2.8%, of 36 endings of 9 low-index faces that aren't polar, each in its smallest cell, at chemical potentials midway between those of the film's equilibria with its two neighbouring solids. In rev-vdW-DF2's tests of this slab with Cl, CO and an adatom, a finer k-mesh than the energies' moved an energy of adsorption by up to 0.02 eV (1.3%), a wider cell (where the site was the same) by 0.03 eV (2.3%), and more held layers by 0.10 eV (7.1%), where the percentages are of those energies' mean size. By rev-vdW-DF2's static energies this ending would take up more Si even at the film's Si-poor limit, so a lone fragment here binds to a face that would probably be partly covered.", "method": "Plane-wave PAW DFT in our DFT code. rev-vdW-DF2 made the structures and vibrations, from starts that learned potentials proposed, and r²SCAN+rVV10, optB88-vdW and RPBE are single points on those structures. optB88-vdW is close kin to rev-vdW-DF2, so their agreement shows little, and RPBE has no dispersion, so it binds large fragments too weakly. A star marks what is adsorbed. Each fragment is alone in its cell on a clean face, where a film that grows is crowded and rough. Energies are electronic, with no zero-point energy unless they say so. The slab is Zr18Si36, with its lowest 30 atoms held, in a cell of 0.92 nm² by 25 Å, with a dipole correction. Its k-mesh is 2×2 shifted for structures and 3×3 for energies, which are extrapolated from a Gaussian smearing of 0.2 eV. Each energy had a search for lower electronic states. rev-vdW-DF2's also tested for a magnet, and the other methods have spin only where it found one. Wavenumbers are with the slab held still, so by the reduced mass the stretch of a bond to one of its atoms is too low, by up to about half where that atom is much the lighter. Reactants and products are each at their lowest found, and apart, from runs that aren't among those timed here. Atoms count as bonded within 1.22 times the sum of their covalent radii plus 0.1 Å, and hollows of different stacking aren't told apart.", "search": "The learned potential PET-MAD began 36 scans and 80 guesses with the bonds half made, and refined the lowest, which it also tried at 24 other places. Another learned potential climbed from 32 copies of the lowest tops. DFT tried 1 of the lowest paths, and a lower one may exist. Moves between sites and conformers are taken to be faster than the step. One calculator jumped between all these structures, which is the likely cause of any warning on its trajectory's energy.", "known_errors": ["Against 15 barriers of small molecules on Ru, Rh, Ir and NiAl, derived from measurements (three are those of functionals that match molecular beams, one of them RPBE), the mean absolute error was 0.41 eV (46% of the mean size) in rev-vdW-DF2, 0.50 (55%) in r²SCAN+rVV10, 0.35 (39%) in optB88-vdW and 0.16 (18%) in RPBE. On average rev-vdW-DF2 put the 7 from the gas 0.56 eV (77%) too low, the 5 splittings on the surface 0.29 eV (31%) too low and the 3 recombinations 0.28 eV (22%) too high. In rev-vdW-DF2, 29 differences between them of over 0.2 eV (0.87 on average) were 58% off, and 86% had the right sign. So rev-vdW-DF2 missed our pass mark (0.2 eV and 25%, with differences under 50% off and 85% right in sign). RPBE met it. Trends between faces are barely tested. No measured case had a halogen, a precursor or a large ligand, or was on Mo or a silicide.", "In all 26 whole reactions that were checked against tabulated enthalpies (of metal halides, carbonyls and RuO₄), all four methods put the way from the gaseous precursor to the film too far uphill, by a mean 1.6 to 1.9 eV a molecule (47% to 57% of the mean size). Their spread doesn't show this error, and how it's shared among the steps is unknown.", "A random 162 steps were searched again on PET-MAD alone, about three times as hard and from another seed. In rev-vdW-DF2 its top was over 0.1 eV lower (about 14% of a typical barrier) in 24, and that much higher in 11. Only 10 of the lower ones were converged saddles that lead to the products, and those were at most 0.5 eV lower.", "As a test of the program alone, VASP made r²SCAN+rVV10 single points on the same structures for 1099 steps of smaller fragments without spin. Its barriers differed from our DFT code's by a mean 0.004 eV (0.6% of their mean size), and by at most 0.03."], "outcome": "On the lowest proposed path DFT couldn't converge this step's saddle, so the barrier is only an estimate, which may be too high or too low. The top is no stationary point: DFT relaxed it with its reacting coordinates held where PET-MAD's path was highest, and with springs on any other bond within the adsorbate that was about to part. ", "reaction_energy_eV": {"rev-vdW-DF2": 2.07, "r²SCAN+rVV10": 2.25, "optB88-vdW": 2.08, "RPBE": 1.89, "range": "0.36 eV, 17% of their mean size (0.18 eV without RPBE)", "signs": "agree"}, "in_rev-vdW-DF2": {"apart": {"ZrBr2*": "Zr to 3 Si and 3 Zr; Br to 1 Zr", "H*": "H to 1 Si and 1 Zr", "ZrBr*": "Zr to 4 Si and 2 Zr", "HBr*": "Br to 1 Zr"}, "at_the_top": {"bonds_to_the_slab_Å": {"Zr1–Si(s)": [2.64, 2.66, 2.87, 3.15], "Zr1–Zr(s)": [3.12, 3.13]}, "own_bonds_Å": {"Zr1–Br3": 2.53, "Br2–H4": 1.45}, "bader_charge_e": 0.75, "bader_charges_e": {"Zr1": 1.39, "Br2": -0.17, "Br3": -0.58, "H4": 0.12}, "work_function_eV": {"clean": 4.95, "with_it": 5.26}, "d_band_centre_of_the_bonded_atoms_when_clean_eV": 1.31, "largest_move_of_a_slab_atom_Å": 0.16, "wavenumbers_cm-1": "19i 21 25 39 51 107 124 159 205 267 347 2236", "structure_Å": "Zr1 0.00 0.00 0.83; Br2 1.42 2.67 2.67; Br3 -0.99 -0.16 3.16; H4 2.31 3.29 1.71; Si(s) 0.43 -0.29 -1.99; Zr(s) -2.26 -0.81 -1.15; Zr(s) -0.10 2.41 -1.15; Si(s) 2.19 0.83 -0.43; Si(s) 0.04 -2.35 -0.38; Si(s) -2.52 1.70 0.04"}}, "run_times": ["a search for a fragment's poses with the learned potential PET-MAD (57 atoms): 310 s on 16 vCPUs (Intel Xeon).", "a search for a step's saddles with the learned potential PET-MAD (58 atoms): 3,749 s on 16 vCPUs (Intel Xeon).", "rev-vdW-DF2 search for a saddle and its ends in our DFT code, with the learned potential PET-MAD choosing the steps (58 atoms): 471 s on 16 vCPUs (Intel Xeon).", "rev-vdW-DF2 relaxation of a slab in our DFT code (54 atoms): 18 s on 16 vCPUs (AMD EPYC).", "rev-vdW-DF2 single point on a slab in our DFT code, with a search for lower electronic states, 3 runs (54 to 58 atoms): 11 to 204 s each on 16 vCPUs (AMD EPYC).", "r²SCAN+rVV10 single point on a slab in our DFT code, with a search for lower electronic states, 2 runs (54 to 58 atoms): 83 to 105 s each on 16 vCPUs (AMD EPYC, Intel Xeon).", "optB88-vdW single point on a slab in our DFT code, with a search for lower electronic states, 2 runs (54 to 58 atoms): 29 to 50 s each on 16 vCPUs (AMD EPYC, Intel Xeon).", "RPBE single point on a slab in our DFT code, with a search for lower electronic states, 2 runs (54 to 58 atoms): 16 to 33 s each on 16 vCPUs (AMD EPYC, Intel Xeon).", "searches for saddles and their ends with a learned potential, and not DFT (58 atoms): 11 s on one shared H100.", "rev-vdW-DF2 force constants of an adsorbate by finite differences in our DFT code (58 atoms): 201 s on 16 vCPUs (Intel Xeon)."]}